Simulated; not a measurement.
{"formula": "La2Zn", "space_group": "C2/m", "property": "optical response and colour of a metal", "method": {"name": "r²SCAN", "program": "dft", "known_error": "In our tests on 21 metals, its reflectance near 633 nm missed the measured one by 4 percentage points in the median, but by 19 to 28 in copper, TiN and AuAl₂, and in an earlier test by 38 in VN."}, "notes": ["The spectrum is that of independent particles, without local fields or spin–orbit coupling. The free electrons' damping isn't calculated, but taken as 0.1 eV. The transitions between bands are smeared by 0.1 eV, and their lifetimes, which would smooth peaks and dips, are left out.", "A reflectance is a flat surface's at normal incidence, and the colour is that of its mirror reflection in daylight. They and ε are means over polarisations. The film is free-standing and has that mean ε, and the sunlight is AM1.5G. The sphere is far smaller than the wavelength, and a value for a range is a mean over photon energy. The dip is the lowest clear local minimum from 390 to 750 nm, and its place is only rough.", "r²SCAN misplaces the f levels of La, so the transitions from or to them are unreliable.", "The lowest plasmon is taken as the first energy at which ε₁ rises through zero with an ε₂ under 2, or under 5 if that zero is sharp. The strongest peak of energy loss can lie far higher. Over 8 eV ε₁ often grazes zero, so the plasmon can be many eV wide, and another zero could have counted. Its energy hasn't been tested against measurement."], "structure": {"cell": {"a": 12.464, "b": 3.766, "c": 9.169, "beta": 123.09}, "sites": [["La", "4i", 0.0842, 0, 0.3462], ["La", "4i", 0.3411, 0, 0.942], ["Zn", "4i", 0.3762, 0, 0.3475]], "relaxed_in": "r²SCAN", "starting_structure": "a calculated one from the Alexandria database"}, "values": {"unscreened_plasma_energy_of_free_electrons_eV": 2.94, "least_unscreened_plasma_energy_over_polarisations_eV": 2.89, "polarisation_of_plasmon_and_onset": "none, as they are those of the mean ε", "lowest_plasmon_eV": 10.96, "interband_onset_eV": null, "reflectance_percent": {"450 nm": 71, "550 nm": 73, "633 nm": 69, "650 nm": 69}, "permittivity_at_633_nm": {"ε1": -14, "ε2": 24}, "dip_in_reflectance": {"wavelength_nm": 660, "reflectance_percent": 69}, "interband_ε2": {"0.5 eV": 110, "0.75 eV": 79, "1 eV": 56, "1.25 eV": 43, "1.5 eV": 32, "2 eV": 23, "3 eV": 6.1, "5 eV": 4.5}, "plasmonic_quality_−ε1/ε2_at_633_nm": 0.6, "colour_CIELAB": {"L*": 88, "a*": -3, "b*": 1, "C*": 3}, "sunlight_absorbed_by_an_opaque_piece_percent": 29, "daylight_through_a_10_nm_film_percent": 21, "width_of_hyperbolic_range_eV": 0.0, "absorption_of_a_small_sphere_in_water_um2_per_um3": {"400 to 700 nm": 17, "700 to 1350 nm": 3.6}, "mean_interband_ε2_from_800_to_2500_nm": 60}, "ground_state": {"method": "r²SCAN", "program": "dft", "energy_above_hull_meV_per_atom": 57, "magnetic_order": "none"}, "notes_on_the_results": {"notes": ["The free electrons' plasma energy is 2.94 eV (3.0 at 8° from c, 2.9 along b and 2.9 nearly perpendicular to the bc plane). With the transitions between bands, the lowest plasmon lies at 10.96 eV, where the mean ε₁ rises through zero and ε₂, with the free electrons' part, is 0.66.", "The mean ε₂ of the transitions between bands is already over 1 at 0.3 eV, the lowest energy that is looked at, so no onset is given. A clear window, in which it stays under 1 just above the plasmon, is looked for only where the plasmon lies under 5 eV.", "At 633 nm, depending on the polarisation, the reflectance runs from 67 to 71%, a contrast of 3 points by the unrounded values.", "The absorption of a small sphere of it in water has no strong, clear peak between 0.5 and 5 eV, but rises to 112 μm² per μm³ by 5 eV. The sphere's plasmon needs ε₁ near −3.5 and a small ε₂.", "From 0.3 eV, the lowest energy that is looked at, to 0.46 eV, ε₁ is negative for one polarisation and positive for another. But to count as hyperbolic it has to be larger in size than ε₂ in both, and no such range is 0.05 eV wide. Within that stretch it comes nearest at 0.30 eV, where ε is −39 + 174i at 18° from c and 9.3 + 197i along b.", "The remaining notes are on the crystal's structure and ground state.", "The crystal lies 57 meV per atom above another structure of this formula, one built by analogy with a form of La₂Mg, in space group I4/mmm."]}, "run_times": {"this_property": ["r²SCAN single point with independent-particle optics (6 atoms, 375 k-points, 133 bands, k·p interpolation between the k-points): 3.8 min on 4 vCPUs (Intel Xeon)."]}}